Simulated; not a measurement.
{"property": "capture of carriers at a defect's level", "host": "Hf₀.₅Zr₀.₅O₂ in hafnia's polar orthorhombic form, with Hf and Zr in alternate (001) planes", "formula": "HfZrO4", "space_group": "Pc", "defect": "F on a site of O next to an interstitial H", "symbol": "F_O–H_i", "level": "(+1/0)", "lies_on": "site 1 of O's 4 kinds (1 Hf and 2 Zr at a mean 2.11 Å in the crystal)", "method": "Every value is calculated by DFT, and not measured, in our plane-wave PAW DFT code. Each is under its method's name: the screened hybrid HSE06; DD-r²SCAN, which is r²SCAN with a share of 1/ε∞ = 0.205 of unscreened exact exchange; the middle-range hybrid HISS; or plain r²SCAN, whose gap is too narrow. The cell has 144 sites, on r²SCAN's lattice, with one mean-value k-point and smooth cutoffs centred on 510 eV (HSE06 and HISS) and 570 eV (DD-r²SCAN and r²SCAN). Each charge's start came from a search of many sites, shapes and spins in r²SCAN and HSE06, on an earlier build. HSE06 relaxed those starts. To find two states that a downhill path joins, one charge's structure is then given the other charge and relaxed. Each method relaxed both states at those spins, and followed each along the line through the minima, with closed shells kept unpolarised. Lower electronic states were searched for at both minima's structures, and not at the other points. The points take a looser SCF tolerance than the default, which moved a test's energy by under 0.2 meV. Where the carrier leaves its orbital on the defect, the difference of the two curves is extended as a straight line. Levels have Kumagai and Oba's correction (Phys. Rev. B 89, 195205), and count from that method's own band edges. The ions beyond the cell are added, as a second vibration that a point charge displaces, to the relaxation energies, Huang–Rhys factors, light, barriers and cross-sections. Cross-sections follow Alkauskas, Yan and Van de Walle (Phys. Rev. B 90, 075202), on each method's anharmonic curves. All take HSE06's electron–phonon coupling with the bands within 26 meV of the edge, uncorrected for the cell's charge, and a point charge's Sommerfeld factor at HSE06's harmonic mean mass. That analysis is by our own code. There is no spin–orbit coupling, dispersion term, vibrational entropy or narrowing of the gap by vibrations.", "lab_check": {"result": "This kind missed most of the marks that were set before it was compared with measurements. Only its levels passed. The figures are HSE06's, mostly for Si, Ge and GaN, and no gate oxide or silicon nitride was checked.", "levels": "Passed in HSE06 and DD-r²SCAN, and missed in the other two. 55 of 57 were found, and missed by 0.13 eV on average (10% of the gap), and by up to 0.67. DD-r²SCAN's missed by 0.13, HISS's by 0.18 and r²SCAN's by 0.28. Differences within a host missed by 0.14 eV, which is 90% of their mean size, though those over 0.2 eV had the right sign in 93% of pairs. The only three in oxides (Ga₂O₃ and ZnO) were all about 0.4 eV too shallow (34 to 71% of their depth). HSE06's gaps of GaN and AlN are 8% too narrow, and the other hybrids' 5 to 16% too wide. Oxides' gaps may be further off.", "relaxation_energies": "Missed. 20 were too large by 0.17 eV on average (53% of the measured mean), as an offset and not a factor, and the other hybrids' were larger still. In GaN about 0.07 eV of that comes from how the measured ones are defined. Changes within a host were good to 28%, and those over 0.1 eV had the right sign in 96% of pairs. Ten phonon energies were 37% too low, largely as they leave out the ions beyond the cell.", "light": "Missed. All 16 energies were too low, by 0.45 eV on average (17%; DD-r²SCAN's missed by 12% and HISS's by 11%) and by up to 1.3 in ZnO, though changes over 0.2 eV within a host all had the right sign. Ten widths in GaN were within 11% on average, but their order was unreliable.", "cross_sections": "Missed badly. 30 of 44 got a value. The 16 that release under three times their relaxation energy were off by a median factor of 10, and by up to 10⁵. The other 14 were off by a median factor of about 6,000, and by up to 10¹⁰ or more, nearly all too low, as were all 7 at attractive centres.", "barriers": "Missed. The cross-sections' own had a value for only 11, which missed by 0.02 eV on average, or as much as their size. Of the 16 classical barriers on the curves, 8 were under 0.1 eV, and the rest were 0.12 to 2.3 eV. So a high barrier or a small cross-section here doesn't show that the real capture is slow."}, "known_error": "A random sample, of 69 levels of 25 defects, was repeated in HSE06 in a cell about twice as large, at one k-point. In gaps over 2 eV the levels moved by 0.3% of the gap on average, the relaxation energies by 1.5% of their mean and the barriers by 5% of theirs. In narrower gaps those were 1.3%, 7% and 27%, the last mostly in a few cases. Cross-sections typically moved under twofold, but at worst by over 10⁵ (in Ge). By the later, fuller set of those repeats, about one in nine distances between the minima, and one in seven Huang–Rhys factors, moved by 10% or more. Searching 26 crossings in all coordinates changed their barriers by about 20% of their mean, and lowered 5 by over 0.1 eV. In a small cell, VASP's HSE06 repeated 172 sums of the two relaxation energies to 0.3% of their mean in the wider gaps, and to 0.5% in the narrower. In one more it ended in another electronic state, and was 55% higher. A barrier that rests on an extended curve is rough. Searching 61 defects again, with three times the random moves, found a lower state at 7 of their 183 stable charges (4%).", "definitions": "Q is the mass-weighted distance along the straight line from the higher charge's minimum (x = 0) to the lower's (x = 1). A charge's relaxation energy is its energy at the other's structure above its own minimum. Its phonon energy is from the cell's curvature along Q about that minimum, and its Huang–Rhys factor counts the phonons in its relaxation. A barrier on the curves is the least classical energy at which the two states meet, with the carrier at its band's edge. Tunnelling or a crossing off the line can make a real activation energy far lower, and a repulsive centre's field adds to it. Marcus's is (released − λ)²/4λ, for the mean relaxation energy λ, where the two are within twofold. A capture is inverted if it releases more than the final charge's relaxation energy. Light's energies are vertical ones, between the level and that band's edge. They're given where they lie in the gap and both charges keep the carrier on the defect, and don't show that it glows. A width is at half height, for a Gaussian. It takes one vibration along the line for all those in the cell, and so is narrower than they would give wherever soft and stiff ones both take part. A cross-section is for direct capture by many phonons alone, into one final structure, and is the coefficient over √(3kT/m), with the density-of-states mass. It leaves out capture through excited or hydrogen-like states, other vibrations, Auger capture and light, so a real one can be far larger. The carrier is taken to be in its band, though many oxides trap holes by themselves. A host's atom between the sites, with an empty site beside it, has sometimes just swung aside by about 1 Å, with its bonds whole. A small v is a vacancy.", "notes_with_values_in_HSE06_unless_they_name_another_method": ["In this host HSE06 traps a hole with no defect, about 0.35 eV from its band's edge. So a defect binds one only by as much as its level is deeper than that.", "Some of these results are doubtful; see the notes after them."], "band_gap_eV": {"HSE06": 5.62, "DD-r²SCAN": 6.33, "HISS": 6.49, "r²SCAN": 4.47}, "level_above_valence_band_eV": {"HSE06": 5.17, "DD-r²SCAN": 5.6, "HISS": 5.98, "r²SCAN": 4.33}, "distance_between_the_minima_u½Å": {"HSE06": 4.59, "DD-r²SCAN": 4.76, "HISS": 4.95, "r²SCAN": 4.85}, "longest_move_of_an_atom_Å": {"HSE06": 0.47, "DD-r²SCAN": 0.48, "HISS": 0.5, "r²SCAN": 0.52}, "part_of_each_relaxation_energy_from_ions_beyond_the_cell_eV": 0.29, "states": [{"charge": 1, "net_spin_μB": 1, "structure_in_HSE06": "One H lies between the sites, with 1 O at 0.97 Å. One F lies on a 3-fold site of O, with 2 Zr at 2.20 to 2.30 Å, 1 Hf at 2.26 Å and 6 O at 2.46 to 2.82 Å. Those two atoms are 2.97 Å apart.", "relaxation_energy_eV": {"HSE06": 1.28, "DD-r²SCAN": 1.34, "HISS": 1.45, "r²SCAN": 1.18}, "phonon_energy_meV": {"HSE06": 22, "DD-r²SCAN": 23, "HISS": 24, "r²SCAN": 21}, "Huang_Rhys_factor": {"HSE06": 48.0, "DD-r²SCAN": 50.0, "HISS": 52.0, "r²SCAN": 46.0}}, {"charge": 0, "net_spin_μB": 0, "structure_in_HSE06": "One H lies between the sites, with 1 O at 0.97 Å. One F lies on a 3-fold site of O, with 2 Zr at 2.20 to 2.23 Å, 1 Hf at 2.30 Å and 5 O at 2.43 to 2.75 Å. Those two atoms are 2.93 Å apart. Of the host's other atoms, these have drawn together: Hf–O from 3.28 to 2.51 Å.", "relaxation_is_a_rough_one_from_an_extended_curve_in": "HISS and r²SCAN", "relaxation_energy_eV": {"HSE06": 0.81, "DD-r²SCAN": 0.91, "HISS": 1.16, "r²SCAN": 1.1}, "phonon_energy_meV": {"HSE06": 25, "DD-r²SCAN": 26, "HISS": 28, "r²SCAN": 24}, "Huang_Rhys_factor": {"HSE06": 25.0, "DD-r²SCAN": 28.0, "HISS": 35.0, "r²SCAN": 38.0}}], "electron_capture": {"reaction": "F_O–H_i(+1) + e⁻ → F_O–H_i(0)", "centre": "attractive", "energy_released_eV": {"HSE06": 0.45, "DD-r²SCAN": 0.73, "HISS": 0.52, "r²SCAN": 0.14}, "barrier_rests_on_an_extended_curve_in": "HSE06, DD-r²SCAN and r²SCAN", "barrier_on_the_curves_eV": {"DD-r²SCAN": 0.06}, "Marcus's_barrier_eV": {"HSE06": 0.08, "DD-r²SCAN": 0.04, "HISS": 0.12, "r²SCAN": 0.22}, "absorbed_light_that_frees_the_carrier_eV": {"HSE06": 1.73, "DD-r²SCAN": 2.07, "HISS": 1.96, "r²SCAN": 1.32}, "doubts_on_the_cross_section": "An attractive centre often captures much faster through its hydrogen-like states. A value over 2.4e-14 cm² passes what s-wave scattering allows at 300 K, so it only shows that the capture is very fast.", "direct_multiphonon_cross_section_at_300_K_cm²": {"HSE06": 2.2e-15, "DD-r²SCAN": 3.9e-14, "HISS": 5e-16, "r²SCAN": 2.6e-17}, "its_range_among_the_hybrids_in_decades": 1.9, "in_HSE06": {"coupling_eV_per_u½Å": 0.023, "coupling_taken_at": "F_O–H_i(0)", "Sommerfeld_factor_at_300_K": 9.2, "coefficient_at_300_K_cm³_per_s": 1.9e-08, "cross_section_cm²": {"150 K": 3.6e-16, "450 K": 4.4e-15}, "its_activation_energy_near_300_K_eV": 0.05}}, "hole_capture": {"reaction": "F_O–H_i(0) + h⁺ → F_O–H_i(+1)", "centre": "neutral", "energy_released_eV": {"HSE06": 5.17, "DD-r²SCAN": 5.6, "HISS": 5.98, "r²SCAN": 4.33}, "barrier_on_the_curves_eV": {"HSE06": "over 2.5", "DD-r²SCAN": "over 2.5", "HISS": "over 2.5", "r²SCAN": "over 2.5"}, "Marcus's_barrier_eV": {"HSE06": "over 2.5", "DD-r²SCAN": "over 2.5", "HISS": "over 2.5", "r²SCAN": 2.22}, "emitted_light_eV": {"HSE06": 3.88, "DD-r²SCAN": 4.26, "HISS": 4.53, "r²SCAN": 3.14}, "its_width_at_0_K_eV": {"HSE06": 0.48, "DD-r²SCAN": 0.49, "HISS": 0.5, "r²SCAN": 0.47}, "doubts_on_the_cross_section": "In HSE06 the capture releases over three times its relaxation energy, where one vibration gives far too little, and other routes usually take over.", "direct_multiphonon_cross_section_at_300_K_cm²": {"HSE06": "under 1e-24", "DD-r²SCAN": "under 1e-24", "HISS": "under 1e-24", "r²SCAN": "under 1e-24"}, "in_HSE06": {"coupling_eV_per_u½Å": 0.015, "coupling_taken_at": "F_O–H_i(0)", "Sommerfeld_factor_at_300_K": 1.0}}, "agreement_between_methods": {"the_level_lies": {"in the gap's upper half": "HSE06, DD-r²SCAN, HISS and r²SCAN"}, "the_lower_barrier_on_the_curves_is": {"the electron's": "HSE06, DD-r²SCAN, HISS and r²SCAN"}, "the_electron's_capture_is": {"not inverted": "HSE06, DD-r²SCAN, HISS and r²SCAN"}, "the_hole's_capture_is": {"inverted": "HSE06, DD-r²SCAN, HISS and r²SCAN"}, "range_of_λ_among_the_hybrids_as_percent_of_its_mean": 23}, "atoms_in_HSE06": {"orbital_that_takes_the_carrier": "By Löwdin's projections at x = 0.5 and one k-point, which can make like atoms differ, it has 34% on Zr1 (mostly d), 19% on Hf3 (mostly d), 13% on Zr6 (mostly d) and 5% on Zr4 (mostly d), and 22% on the half of the atoms that is furthest from the defect.", "bonds_and_near_distances_that_change_most_Å_from_+1_to_0": ["Hf1–O8 3.101 → 2.506", "Zr4–O9 2.316 → 2.520", "O10–Zr1 2.402 → 2.576", "Zr4–O14 2.129 → 2.285", "Hf3–O13 2.152 → 2.239", "Zr5–O11 2.145 → 2.065"], "columns": "atom | place at x = 0, in Å from the defect's middle | move to x = 1, in Å | moments at x = 0 and 1, in μB | Bader charges likewise", "nearest_atoms": ["H1 | 1.01 -0.30 -1.04 | -0.06 -0.01 0.03 | 0.00 0.00 | 0.58 0.58", "F1 | -1.01 0.30 1.04 | 0.08 0.03 0.09 | 0.01 0.00 | -0.83 -0.83", "O1 | 0.29 0.26 -1.37 | -0.03 0.02 0.02 | 0.00 0.00 | -1.32 -1.32", "O2 | 2.12 -1.66 -2.00 | -0.01 0.00 -0.01 | 0.00 0.00 | -1.39 -1.40", "Zr1 | -1.98 2.08 1.88 | -0.12 -0.07 0.02 | 0.48 0.00 | 2.41 2.23", "Hf1 | -1.62 -0.81 -0.82 | -0.07 0.08 0.07 | 0.00 0.00 | 2.78 2.79", "O3 | 2.84 0.99 -1.47 | 0.01 -0.01 -0.01 | 0.00 0.00 | -1.39 -1.39", "Zr2 | 0.88 -0.73 1.84 | 0.03 0.01 0.00 | 0.00 0.00 | 2.74 2.74", "Zr3 | 0.82 -0.77 -3.43 | -0.02 -0.02 0.00 | 0.00 0.00 | 2.72 2.72", "O4 | -0.22 -1.96 0.47 | 0.02 0.04 0.00 | 0.00 0.00 | -1.39 -1.39", "Hf2 | 1.17 2.14 -0.73 | 0.01 0.00 -0.01 | 0.00 0.00 | 2.77 2.77", "O5 | 1.61 0.97 1.02 | 0.03 0.00 0.00 | 0.00 0.00 | -1.37 -1.37", "O6 | -0.48 -2.04 -2.07 | -0.04 0.04 0.02 | 0.00 0.00 | -1.38 -1.39", "O7 | 2.41 -1.71 0.51 | 0.01 0.00 -0.01 | 0.00 0.00 | -1.39 -1.39", "O8 | -3.56 0.86 0.91 | 0.28 -0.22 -0.30 | 0.04 0.00 | -1.38 -1.41", "O9 | -2.85 -1.76 0.50 | 0.05 -0.09 0.01 | 0.00 0.00 | -1.38 -1.36", "O10 | -0.25 3.02 0.51 | 0.03 0.01 -0.04 | 0.01 0.00 | -1.38 -1.37", "O11 | -2.33 0.94 -1.52 | 0.00 0.01 -0.15 | 0.00 0.00 | -1.37 -1.36", "Zr4 | -4.48 -0.71 1.77 | 0.03 0.19 0.11 | 0.02 0.00 | 2.74 2.60", "Zr5 | -1.82 1.98 -3.33 | 0.01 0.01 -0.05 | 0.00 0.00 | 2.74 2.73", "O12 | -5.05 0.31 3.55 | 0.00 -0.07 0.18 | 0.01 0.00 | -1.38 -1.38", "Hf3 | -4.13 1.98 4.28 | 0.00 0.01 -0.07 | 0.10 0.00 | 2.72 2.47", "O13 | -3.62 0.98 6.12 | 0.00 -0.01 0.02 | 0.00 0.00 | -1.37 -1.36", "O14 | -5.51 -2.08 0.49 | 0.02 0.05 0.02 | 0.00 0.00 | -1.39 -1.39", "Zr6 | -4.47 4.30 1.78 | -0.01 -0.06 -0.01 | 0.10 0.00 | 2.70 2.66"]}, "curves_in_HSE06": {"columns": "x | Q in u½Å | the cell's energy in eV above its own minimum, of F_O–H_i(+1) | of F_O–H_i(0). Brackets mark a point that the curve leaves out, as one charge's electrons are changing their state there or before it, and a dash one that wasn't obtained.", "points": ["-1.20 | -5.49 | 2.572 | –", "-0.91 | -4.17 | 1.418 | (1.875)", "-0.63 | -2.88 | 0.627 | (1.157)", "-0.36 | -1.67 | 0.193 | (0.758)", "0.00 | 0.00 | 0.000 | (0.521)", "0.25 | 1.15 | 0.070 | (0.431)", "0.50 | 2.29 | 0.255 | 0.262", "0.75 | 3.44 | 0.552 | 0.081", "1.00 | 4.59 | 0.995 | 0.000", "1.34 | 6.16 | 1.950 | 0.218", "1.56 | 7.14 | 2.813 | 0.631", "1.79 | 8.23 | 4.117 | 1.441", "2.02 | 9.26 | 5.791 | 2.659"]}, "host_crystal": {"primitive_cell_Å": ["0.0000 5.0511 0.0000", "-0.0077 0.0000 5.0781", "5.2654 0.0000 -0.0080"], "supercell_matrix": [[-2, 1, -1], [1, -2, -1], [-1, -2, 1]], "nearest_image_Å": 12.5, "means_over_directions_in_r²SCAN": {"optical_permittivity": 4.88, "static_permittivity": 23.6, "mean_longitudinal_optical_phonon_meV": 83}, "masses_of_one_band_and_valley_in_HSE06": {"electron": {"density_of_states": 1.8, "harmonic_mean": 1.8}, "hole": {"density_of_states": 2.5, "harmonic_mean": 1.7}}}, "notes_on_the_results": {"notes_with_values_in_HSE06_unless_they_name_another_method": ["F_O–H_i(+1) is never the lowest charge (a negative U), by at least 1.29 eV: +2 and 0 are equal at 3.82 eV from the valence band's edge.", "This F_O–H_i(0) lies 2.63 eV above the lowest that was found at that charge, and so is metastable. The level between the two charges' lowest states is at 2.53 eV from the valence band's edge.", "At the other charge's structure F_O–H_i(0) has a lower electronic state than the one whose values are given: by 0.16 eV in HSE06 (net spin 0 μB) and 0.25 eV in DD-r²SCAN (net spin 0 μB).", "In HSE06 the relaxation energy of F_O–H_i(0) is from a calculated point that the curves leave out, where the carrier has partly spread. The extended curve passes above it, at 1.16 eV, since the spreading lowers that point and the extension can overshoot, so the electron's barrier is rough.", "In HSE06 the curves leave out one or more points at or between the minima, from where the energy or slope breaks from their trend, so barriers beyond that are less sure.", "In DD-r²SCAN the relaxation energy of F_O–H_i(0) is from a calculated point that the curves leave out, where the carrier has partly spread. The extended curve passes above it, at 1.18 eV, since the spreading lowers that point and the extension can overshoot, so the electron's barrier is rough."]}, "run_times": ["HSE06 relaxation and search for lower electronic states in our DFT code, 4 runs (145 atoms): 28 to 50 s each on one H100.", "HSE06 in our DFT code: both charges' relaxations, the points of both curves, and the searches for lower electronic states (145 atoms): 305 s on one H100.", "HSE06 relaxation of the perfect supercell, and band edges in the primitive cell, in our DFT code (144 atoms): 24 s on one H200.", "HSE06 electron–phonon couplings with the band edges in our DFT code (145 atoms): 68 s on one H100.", "DD-r²SCAN in our DFT code: both charges' relaxations, the points of both curves, and the searches for lower electronic states (145 atoms): 443 s on one H100.", "DD-r²SCAN relaxation of the perfect supercell, and band edges in the primitive cell, in our DFT code (144 atoms): 31 s on one H200.", "HISS in our DFT code: both charges' relaxations, the points of both curves, and the searches for lower electronic states (145 atoms): 425 s on one H100.", "HISS relaxation of the perfect supercell, and band edges in the primitive cell, in our DFT code (144 atoms): 34 s on one H200.", "r²SCAN in our DFT code: both charges' relaxations, the points of both curves, and the searches for lower electronic states (145 atoms): 1,624 s on 32 vCPUs (AMD EPYC 9755).", "r²SCAN relaxation of the perfect supercell, and band edges in the primitive cell, in our DFT code (144 atoms): 30 s on 32 vCPUs (AMD EPYC)."]}